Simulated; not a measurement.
{"formula": "ZnGa2O4", "space_group": "Imma", "property": "band gap under pressure", "method": {"name": "r²SCAN, from cells of slightly less and more volume with the shape and atoms relaxed, at 0 K", "program": "dft", "known_error": "In our tests of r²SCAN on nine mostly stiff crystals without moments, the gap's dE/d ln V was on average 1.0 eV from the measured one and its dE/dP 7 meV per GPa, though a soft crystal's error per GPa can be many times that."}, "notes": ["The remaining notes are on the crystal's structure and ground state.", "The gap of an oxide of Zn, Cd, In or tetravalent Sn in r²SCAN is often half the real one."], "values": {"gap_slope_with_pressure_meV_per_GPa": 29.1, "gap_slope_with_log_volume_eV": -5.98, "least_direct_gap_slope_with_log_volume_eV": -5.98, "hydrostatic_bulk_modulus_GPa": 206}, "measured": ["Measured on ZnGa2O4 (spinel, Fd-3m): bulk modulus 233 GPa."], "structure": {"cell": {"a": 5.811, "b": 5.934, "c": 8.328}, "sites": [["Zn", "4c", 0.25, 0.25, 0.25], ["Ga", "4a", 0, 0, 0], ["Ga", "4e", 0, 0.25, 0.6347], ["O", "8h", 0, 0.005, 0.2354], ["O", "8i", 0.2352, 0.25, 0.9979]], "relaxed_in": "r²SCAN", "starting_structure": "a guess, made by putting other elements into another crystal's structure, and relaxing or resizing it with learned potentials"}, "ground_state": {"method": "r²SCAN", "program": "dft", "energy_above_hull_meV_per_atom": 57, "band_gap_eV": 2.08, "magnetic_order": "none"}, "notes_on_the_results": {"notes": ["With 2% less and more volume (steps of 0.02 in ln V), and the shape and atoms relaxed, the pressure changes by +4.29 and −3.93 GPa, which is a bulk modulus of 206 GPa. Each 1% of volume changes a by 0.36%, b by 0.33% and c by 0.31%.", "The r²SCAN gap changes by +121 meV when squeezed and by −118 meV when stretched, so dE/d ln V is −5.98 eV and dE/dP is 29.1 meV per GPa.", "The gap stays direct, so the least direct gap has nearly the same slope.", "The remaining notes are on the crystal's structure and ground state.", "The crystal lies 57 meV per atom above another structure of this formula, one from the Materials Project in space group Fd-3m."]}, "run_times": {"this_property": ["r²SCAN relaxation in a fixed cell, 6 runs (14 atoms, 300 k-points): from 6 s (1 step) to 11 s (4 steps) on 16 vCPUs (AMD EPYC), summing to 51 s.", "r²SCAN single point with band energies, 3 runs (14 atoms, 4×4×4 k-mesh, bands at 55 k-points): 8 to 12 s each on 4 vCPUs, summing to 29 s.", "Together these used 16 vCPU-minutes."]}}